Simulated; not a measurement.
{"title": "Diffusion of Fe through PtAl₂, by Al vacancies", "series": ["Fe in intermetallic compounds, on a host atom's site", "Guests in PtAl₂, on the Al site"], "method": "Plane-wave PAW DFT in our DFT code, in a neutral periodic cell of the ideal crystal, of fixed size, at 0 K, with no zero-point energy or spin–orbit coupling. The learned potential PET-OMat-S 1.0 proposed starting structures, and gives none of the values. r²SCAN relaxed them with quicker settings: a 2×2×2 k-mesh, a smearing of 0.2 eV, coarser grids, larger cores for a host's late metals, and plane waves that fade out around 390 eV. r²SCAN's energies are single points at those structures, on a 6×6×6 mesh (interpolated from a coarser one) with that cutoff at 570 eV and a search for lower electronic and magnetic states, and are extrapolated from a smearing of 0.1 eV to none. PBEsol, RPBE and optB86b-vdW gave single points on the coarse mesh, with spin only where r²SCAN has moments and with those structures stretched to each one's own lattice, and take r²SCAN's correction for the mesh.", "search": "The potential found 15 forms and tried 58 paths between them. r²SCAN then made 15 relaxations, screened the saddles that could matter by single points, and made 10 climbing-image elastic bands, from bent starts. No saddle's vibrations were calculated. The search allows one vacancy, within 5.4 Å of the guest, and at most one host atom on a wrong site, so it leaves out clusters of vacancies. This is diffusion through the perfect lattice, while in a real film grain boundaries are often much faster.", "definitions": "The migration barrier is the highest saddle of the lowest path found on which the guest can travel without end, over the defect's lowest form. The pair has to travel as a whole, so the vacancy must also get round the guest, or leave it and come back. A binding energy is positive where the two attract. The activation energies are the highest saddle over the lone guest on its site, with and without the cost of making the vacancy, and hold at low temperature while few guests are paired. But where a vacancy costs less than the binding energy, most guests on these sites are paired in equilibrium, so the one with equilibrium vacancies counts from the pair, and equals the migration barrier. Clusters aren't allowed for. A guest that prefers another sort of site has to pay that difference too. A removed host atom goes to a reservoir at either of two limits. Each is where the host meets that pure element (face-centred cubic Pt; face-centred cubic Al) or, if that comes first, where the other element's vacancies cost nothing. Each method has its own limits, which are named as in r²SCAN. These are outer bounds, which ignore antisites, the host's other compounds and any that the guest would form. A relaxation volume is by how much the defect would swell a free crystal, and directions are on the conventional cell's three axes.", "known_errors": "Against measurements, the main method's activation energies with equilibrium vacancies, taken at a pure element's chemical potential or midway between the two and not at these records' narrower limits, were 51% off on average (2.25 eV, and at worst 101% too high, for Mo in MoSi₂) for 10 cases in TiC, ZrC, NbC, NiAl, MoSi₂, TiSi₂, CoSi₂ and TiN, and 9 were too high. That misses our mark for the values. The other functionals erred alike. The cell's size and the search's limits explain a part. The rest, which wasn't tested, is probably that real samples are off stoichiometry, and diffuse by clusters of defects or along boundaries. So diffusion in a real film may be many decades faster. The barrier wasn't checked apart from the other terms. In tests, a final mesh 1.6 times as dense moved 9 barriers by 0.01 eV on average (0.4% of their size, and 0.03 eV at most), and 21 vacancies' formation energies by 0.03 eV on average (1.4% of their size, and 0.13 eV at most). Cells of twice the size moved 14 barriers by 0.09 eV on average (3.0% of their size, and 0.39 eV at most), and 12 vacancies' formation energies by 0.07 eV on average (2.3% of their size, and 0.29 eV at most). VASP in our DFT code's place moved 7 barriers by 0.01 eV on average (0.3% of their size, and 0.02 eV at most), and 4 vacancies' formation energies by 0.01 eV on average (0.3% of their size, and 0.02 eV at most). The search can miss a lower path or form. Of 53 routes that a test searched again, twice as hard and with other potentials, 4 ended with a saddle or a resting form over 0.1 eV lower, and 2 with one that much higher, by up to 23% of the barrier. Binding energies are less sure in proportion. The denser mesh moved 7 of them by 0.03 eV on average (9% of their size, and 0.06 eV at most), and the larger cells moved 10 by 0.04 eV (10%, and 0.14 eV at most).", "host": {"name": "PtAl₂", "structure": "fluorite", "space_group": "Fm-3m (225)", "r²SCAN lattice constants, Å": [5.906, 5.906, 5.906], "r²SCAN bulk modulus, GPa": 141, "supercell": "96 sites, at least 11.81 Å from their images", "formation energy, eV per atom": {"r²SCAN": -0.97, "PBEsol": -0.87, "RPBE": -0.88, "optB86b-vdW": -0.88}, "r²SCAN mean Bader charges, e": {"Pt": -4.03, "Al": 2.02}, "r²SCAN chemical potentials, in eV from the pure elements'": {"Pt-rich": {"Pt": 0.0, "Al": -1.45}, "Al-rich": {"Pt": -2.9, "Al": 0.0}}}, "values": {"migration barrier, eV": {"r²SCAN": 0.99, "PBEsol": 0.92, "RPBE": 0.85, "optB86b-vdW": 0.88}, "vacancy's formation energy, eV": {"against pure Al": {"r²SCAN": 2.47, "PBEsol": 2.51, "RPBE": 2.12, "optB86b-vdW": 2.34}, "Pt-rich": {"r²SCAN": 1.02, "PBEsol": 1.21, "RPBE": 0.8, "optB86b-vdW": 1.01}, "Al-rich": {"r²SCAN": 2.47, "PBEsol": 2.51, "RPBE": 2.12, "optB86b-vdW": 2.34}}, "activation energy with equilibrium vacancies, eV": {"Pt-rich": {"r²SCAN": 2.03, "PBEsol": 2.15, "RPBE": 1.67, "optB86b-vdW": 1.91}, "Al-rich": {"r²SCAN": 3.48, "PBEsol": 3.45, "RPBE": 2.99, "optB86b-vdW": 3.24}}, "binding energy of the lowest pair, eV": {"r²SCAN": -0.01, "PBEsol": -0.02, "RPBE": -0.02, "optB86b-vdW": -0.02}, "activation energy at a fixed concentration of vacancies, eV": {"r²SCAN": 1.0, "PBEsol": 0.94, "RPBE": 0.87, "optB86b-vdW": 0.9}, "r²SCAN binding energy of a pair 5.11 Å apart, eV": -0.03, "the path's highest hop that moves the guest": {"in which": "the guest moves 2.37 Å", "its top over the lowest pair, eV": {"r²SCAN": 0.89, "PBEsol": 0.92, "RPBE": 0.77, "optB86b-vdW": 0.86}}, "directions": "That barrier is for travel in all three dimensions.", "agreement": "r²SCAN, PBEsol, RPBE and optB86b-vdW put the migration barrier from 0.85 to 0.99 eV, a spread of 14% of r²SCAN's value."}, "rates": {"about": "Each is log₁₀ of a rate in s⁻¹, as ν exp(−E/kT) with that functional's energy. ν is 4.6 THz, the frequency in a sine-shaped well of the limiting hop's r²SCAN height, length and mass. That leaves out the entropy and the number of equivalent hops, which can add two or more decades, and an error of 0.1 eV is 0.75 decades at 400 °C.", "one pair's passages over the highest saddle": {"100 °C": {"r²SCAN": -0.8, "PBEsol": 0.3, "RPBE": 1.2, "optB86b-vdW": 0.8}, "400 °C": {"r²SCAN": 5.2, "PBEsol": 5.8, "RPBE": 6.3, "optB86b-vdW": 6.1}, "800 °C": {"r²SCAN": 8.0, "PBEsol": 8.3, "RPBE": 8.7, "optB86b-vdW": 8.5}}}, "the lowest form, in r²SCAN": {"form": "The guest is on a site of Al, 0.03 Å from its centre. Empty site: Al (4.2 Å from the guest).", "guest's nearest atoms' distances, Å": {"Pt": [2.53, 2.53, 2.54, 2.55], "Al": [2.94, 2.94, 2.95, 2.95, 2.97, 2.97]}, "guest's Bader charge, e": 0.67, "guest's Bader volume, Å³": 12.8, "guest's moment, μB": 3.17, "relaxation volume, Å³": -6.5, "atoms around the guest (x y z from it, Å)": "Pt 1.48 -1.44 -1.45; Pt -1.45 1.48 -1.45; Pt -1.45 -1.45 1.49; Pt 1.47 1.47 1.47; Al 0.00 -2.94 0.02; Al -2.94 0.00 0.02; Al -0.01 -0.01 2.95; Al 0.01 0.02 -2.95; Al 2.97 0.01 0.01; Al 0.01 2.97 0.01"}, "the highest saddle, in r²SCAN": {"on a hop in which": "an atom of Al moves 2.92 Å", "that atom's nearest atoms' distances, Å": {"Pt": [2.43, 2.43, 2.91, 3.16], "Al": [2.82, 2.86, 2.95], "Fe": [2.83]}, "guest's nearest atoms' distances, Å": {"Pt": [2.52, 2.55, 2.55, 2.55], "Al": [2.83, 2.92, 2.95, 2.97, 2.98, 2.99]}, "guest's Bader charge, e": 0.61, "guest's Bader volume, Å³": 13.0, "guest's moment, μB": 3.14, "relaxation volume, Å³": -4.9, "atoms around the guest (x y z from it, Å)": "Pt -1.40 -1.49 1.48; Pt -1.51 1.47 -1.43; Pt 1.42 1.50 1.49; Pt 1.45 -1.35 -1.61; Al 1.54 -2.29 0.64; Al 2.92 0.08 -0.03; Al -2.95 -0.03 0.02; Al -0.05 2.97 0.02; Al -0.09 0.05 -2.97; Al -0.01 0.01 2.99"}, "path": {"about": "Energies here are r²SCAN's with the quicker settings, over form A, which is the lowest with the final ones. These hops can be repeated without end, and each round advances the guest by 2.09 Å along [1 -1 0] on average.", "forms": {"A": {"energy, eV": 0.0, "form": "The guest is on a site of Al, 0.03 Å from its centre. Empty site: Al (4.2 Å from the guest)."}, "B": {"energy, eV": 0.08, "form": "The guest is on a site of Al, 0.04 Å from its centre. Empty site: Al (2.9 Å from the guest)."}, "C": {"energy, eV": 0.29, "form": "The guest lies off the sites, 2.4 Å from the nearest. Empty sites: Al (2.4 Å from the guest), Al (2.4 Å from the guest)."}}, "hops": [{"from": "A", "to": "B", "in which": "an atom of Al moves 2.92 Å", "top, eV": 0.99}, {"from": "B", "to": "C", "in which": "the guest moves 2.37 Å", "top, eV": 0.94}, {"from": "C", "to": "B", "in which": "the guest moves 2.37 Å", "top, eV": 0.94}, {"from": "B", "to": "A", "in which": "an atom of Al moves 2.92 Å", "top, eV": 0.99}]}, "run_times": ["r²SCAN relaxation of the perfect supercell, in our DFT code (96 atoms): 54 s on 16 vCPUs (Intel Xeon).", "r²SCAN single points at the full cutoff, on the fine mesh with a search for lower electronic states, and on the coarse mesh, in our DFT code, 10 runs (95 to 96 atoms): 27 to 35 s each on one H100.", "single points in PBEsol, RPBE, optB86b-vdW, in our DFT code, 4 runs (95 to 96 atoms): 12 to 126 s each on one H100.", "relaxations of a reference crystal or molecule in each functional, in our DFT code, 8 runs (1 to 3 atoms): 6 to 29 s each on 8 vCPUs (AMD EPYC).", "a search for forms and paths with the learned potential PET-OMat-S 1.0, which only proposes structures (95 atoms): 673 s on 8 vCPUs (AMD EPYC).", "a stretch of the search for the lowest path, which is many r²SCAN relaxations and elastic bands, in our DFT code (95 atoms): 343 s on one H100.", "a search for single sites' forms with the learned potential PET-OMat-S 1.0, which only proposes structures, 2 runs (95 to 96 atoms): 55 to 190 s each on 4 vCPUs (AMD EPYC, Intel Xeon).", "r²SCAN relaxations of one site, in our DFT code, 2 runs (95 to 96 atoms): 23 to 142 s each on 8 vCPUs (AMD EPYC, Intel Xeon 6975P-C)."]}